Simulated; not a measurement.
{"formula": "C4H14Cl4N2Pd", "space_group": "P2_1/c", "property": "effective masses", "method": {"name": "r²SCAN+rVV10 without spin–orbit coupling or phonons, as the bare bands' conductivity masses, averaged over each edge's carriers at 300 K", "program": "The DFT code and BoltzTraP2 26.3.1", "known_error": "We have no test on crystals of molecules or on the edges of a gap that may lie between d levels, whose masses depend strongly on the functional, and whose real carriers often hop as small polarons."}, "notes": ["A carrier's mass is the harmonic mean over directions.", "The distance to the next band is the least at one k-point, among the states within 0.1 eV of the edge.", "Values are capped at 50 mₑ. A heavier mass is only rough, and the interpolation's noise can make it far too light.", "Coordinates of k are in the reciprocal axes of the conventional cell."], "caution": "Some of these results are doubtful; see the notes after them.", "values": {"electron_mass_mₑ": 1.8, "electron_masses_by_direction_mₑ": {"at 6° from c": 1.4, "along b": 1.4, "at 6° from the normal to the bc plane": 4.4}, "electron_density_of_states_mass_mₑ": 7.4, "effective_density_of_conduction_states_at_300_K_per_cm3": 5e+20, "conduction_bottom_at": "zone-boundary point k = (0, 0, 0.5)", "distance_to_the_next_conduction_band_eV": 0.0, "hole_mass_mₑ": 2.1, "hole_masses_by_direction_mₑ": {"along c": 1.3, "along b": 1.4, "normal to the bc plane": "over 50"}, "hole_density_of_states_mass_mₑ": 10, "effective_density_of_valence_states_at_300_K_per_cm3": 8.1e+20, "valence_top_at": "near k = (0.5, 0.04, −0.3)", "distance_to_the_next_valence_band_eV": 0.07}, "structure": {"cell": {"a": 9.014, "b": 7.552, "c": 7.683, "beta": 104.04}, "sites": [["N", "4e", 0.2204, 0.0418, 0.5648], ["H", "4e", 0.1498, 0.0506, 0.6515], ["H", "4e", 0.1599, 0.5174, 0.948], ["H", "4e", 0.2445, 0.1715, 0.5374], ["H", "4e", 0.3178, 0.6919, 0.1793], ["H", "4e", 0.3978, 0.6447, 0.894], ["H", "4e", 0.4177, 0.0019, 0.7705], ["H", "4e", 0.4495, 0.1825, 0.4185], ["Pd", "2a", 0, 0, 0], ["C", "4e", 0.3598, 0.5641, 0.1465], ["C", "4e", 0.4629, 0.586, 0.0194], ["Cl", "4e", 0.0335, 0.7064, 0.7316], ["Cl", "4e", 0.2643, 0.0395, 0.0544]], "relaxed_in": "r²SCAN+rVV10", "starting_structure": "a measured one from the Crystallography Open Database"}, "ground_state": {"method": "r²SCAN+rVV10", "program": "dft", "energy_above_hull_meV_per_atom": 45, "magnetic_order": "none"}, "notes_on_the_results": {"notes": ["Two bands meet at the conduction bottom, to within 5 meV.", "Holes, whose edge lies at a point near k = (0.5, 0.04, −0.3): 1.31 mₑ along c, 1.45 along b and over 120 normal to the bc plane, with a harmonic mean of 2.05. Their density-of-states mass, with all bands and valleys, is 10.1 mₑ. At the edge's own wavevector, the next band lies 0.47 eV lower. Among the states within 0.1 eV of the edge, that vertical distance falls to about 0.07 eV.", "The gap of these bands, 1.62 eV, is well under HSE06's with spin–orbit coupling, 2.86, so their edges may be other states than the real ones, or have other shapes.", "The remaining notes are on the crystal's structure and ground state.", "In our tests on crystals of molecules, so narrow a gap in r²SCAN+rVV10 was typically 25 to 40% narrower than HSE06's."]}, "run_times": {"this_property": ["r²SCAN+rVV10 single point with band energies, 7 runs (50 atoms, 3×3×3 k-mesh): from 7 s (bands at 2 k-points) to 63 s (bands at 320 k-points) on 16 vCPUs, summing to 3.4 min.", "BoltzTraP2, band interpolation and Boltzmann transport (50 atoms, 4 bands, 793 irreducible k-points): 25 s on 4 vCPUs (AMD EPYC).", "Together these used 56 vCPU-minutes."]}}